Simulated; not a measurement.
{"formula": "La4Si2O7Se3", "space_group": "I4_1/amd", "property": "vacancy", "of": {"defect": "O vacancy", "site": ["O", "32i", 0.1155, 0.1098, 0.0421], "charge": 0}, "method": {"name": "r²SCAN supercell, relaxed in a fixed cell", "program": "dft", "known_error": "In 25 pure metals the vacancy's energy was 0.3 eV from the measured one on average and up to 1.1 eV off, and O's in twelve oxides 0.8 eV and up to 1.9; no alloy or metallic compound was checked, and of magnetic compounds only two oxides, whose O vacancies were 0.3 and 0.9 eV too high."}, "notes": ["It is in a supercell of 64 atoms that repeats every 11.4 Å.", "In the compound the chemical potential of O is at most its element's, and wherever it is lower, the vacancy costs less by as much.", "Only the neutral defect was calculated, though in a crystal with a gap a charged one may cost less.", "An element's sites are numbered in the order in which the structure lists them.", "The remaining notes are on the crystal's structure and ground state.", "The gap in r²SCAN is typically 20 to 30% too narrow, by our tests."], "structure": {"origin_choice": 2, "cell": {"a": 12.307, "c": 14.75}, "sites": [["La", "16g", 0.1719, 0.4219, 0.875], ["La", "16h", 0, 0.0094, 0.3343], ["Si", "16h", 0, 0.1266, 0.0944], ["O", "8e", 0, 0.25, 0.1376], ["O", "16h", 0, 0.0274, 0.1698], ["O", "32i", 0.1155, 0.1098, 0.0421], ["Se", "4a", 0, 0.75, 0.125], ["Se", "4b", 0, 0.25, 0.375], ["Se", "16f", 0.3529, 0, 0]], "relaxed_in": "r²SCAN", "starting_structure": "a calculated one from the Materials Project"}, "values": {"formation_energy_with_its_atom_put_in_its_element_eV": 5.94, "the_same_with_no_atom_moved_eV": 6.24, "element_as": "O₂ molecules", "change_of_net_moment_muB": 0.0}, "ground_state": {"method": "r²SCAN", "program": "dft", "energy_above_hull_meV_per_atom": 0, "magnetic_order": "none"}, "notes_on_the_results": {"notes": ["Of the sites that DFT relaxed, the cheapest is O3.", "Relaxing moves the nearest atom, Si, by 0.18 Å inwards.", "The crystal's gap in r²SCAN is 2.71 eV, and the vacancy leaves no level deep in it, and no free electrons or holes. Its filled levels lie up to about 0.2 eV above the valence band, so any electrons that it frees lie there or lower.", "One Se lies 6.9 Å away, about as far as the supercell reaches, yet its bond to one La, which is 5.0 Å from the defect, goes from 3.51 to 3.67 Å. So the distortion may be that of the defect and its copies together, and a lone one's may differ. A learned potential (PET-OMat) gave DFT its first guesses, and found no other low minimum by pushing the atoms around this vacancy. Also relaxed: O1, 0.09 eV higher (its largest move is Si's 0.21 Å and its shortest new contact is Si–Si at 2.61 Å); O2, 0.26 eV higher (its largest move is Si's 0.21 Å)."]}, "run_times": {"this_property": ["The learned potential PET-OMat, relaxations of a supercell with a vacancy (63 atoms, 3 defect positions): 54 s on 16 vCPUs (AMD EPYC).", "r²SCAN relaxation in a fixed cell, 4 runs (2×2×2 k-mesh): from 22 s (63 atoms, 6 steps) to 47 s (63 atoms, 7 steps) on 16 vCPUs (AMD EPYC), summing to 2.3 min.", "r²SCAN single point, 11 runs: from 15 s (64 atoms, 16 k-points) to 46 s (63 atoms, 2×2×2 k-mesh, spin-polarised) on 16 vCPUs (AMD EPYC), summing to 5.3 min.", "r²SCAN single point, 2 runs (2×2×2 k-mesh): 23 s (64 atoms) and 34 s (63 atoms) on 4 vCPUs (AMD EPYC).", "Together these used 2.3 vCPU-hours.", "Its runs, timed or not, include those on the perfect crystal, but not any shared ones behind its element's energy."]}}